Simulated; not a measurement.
{"formula": "Ba2CaTe3", "space_group": "P-3m1", "property": "infrared spectrum", "method": {"name": "r²SCAN+rVV10, from the harmonic vibrations at Γ and the Born charges, with the response to a field in r²SCAN", "program": "dft", "known_error": "In our tests of r²SCAN on 200 measured infrared and Raman lines of 41 crystals, half of the frequencies were within 1.6% and nine in ten within 7%, soft ones worst, but no intensity was compared with a measurement."}, "notes": ["By symmetry, the optical modes are 2A1g + 2Eg, seen in Raman spectra alone; and 3A2u + 3Eu, seen in infrared spectra alone.", "Only a few kinds of bond are examined in naming a mode's motion, so it may also stretch others.", "The lines are at their harmonic, transverse frequencies. Stability away from Γ wasn't calculated. Intensities are areas, averaged over directions and for a mole of the formula as it's written. A relative one has the largest as 100, and is null where symmetry forbids the line. Brackets give the direction of the field that is absorbed. Only the main shares of the kinetic energy are given.", "The values leave out spin–orbit coupling.", "The remaining notes are on the crystal's structure and ground state.", "The gap in r²SCAN+rVV10 is typically 20 to 30% too narrow, by our tests.", "With spin–orbit coupling a gap in r²SCAN+rVV10 is usually too narrow, so it needn't be nearer the real one than the gap without."], "structure": {"cell": {"a": 4.797, "c": 11.804}, "sites": [["Ba", "2d", "1/3", "2/3", 0.3227], ["Ca", "1a", 0, 0, 0], ["Te", "1b", 0, 0, 0.5], ["Te", "2d", "1/3", "2/3", 0.8551]], "relaxed_in": "r²SCAN+rVV10", "starting_structure": "a calculated one from the Open Quantum Materials Database"}, "values": {"infrared_active_lines": 6, "strongest_line_cm-1": 140, "its_intensity_km_per_mol": 500, "total_intensity_km_per_mol": 1114, "highest_polar_longitudinal_frequency_cm-1": 200, "lines": [{"frequency_cm-1": 58, "symmetry": "Eg", "relative_intensity": null, "raman_active": true, "kinetic_energy": "Ba 63%, Te 37%"}, {"frequency_cm-1": 67, "symmetry": "Eu (⊥ c)", "relative_intensity": 1, "raman_active": false, "kinetic_energy": "Te 74%"}, {"frequency_cm-1": 83, "symmetry": "A1g", "relative_intensity": null, "raman_active": true, "kinetic_energy": "Te 61%, Ba 39%"}, {"frequency_cm-1": 87, "symmetry": "A2u (∥ c)", "relative_intensity": 7, "raman_active": false, "kinetic_energy": "Te 77%, Ba 19%"}, {"frequency_cm-1": 95, "symmetry": "Eg", "relative_intensity": null, "raman_active": true, "kinetic_energy": "Te 63%, Ba 37%", "motion": "stretches Ba–Te"}, {"frequency_cm-1": 98, "symmetry": "Eu (⊥ c)", "relative_intensity": 51, "raman_active": false, "kinetic_energy": "Te 52%, Ba 46%", "motion": "stretches Ba–Te"}, {"frequency_cm-1": 111, "symmetry": "A2u (∥ c)", "relative_intensity": 51, "raman_active": false, "kinetic_energy": "Te 58%, Ba 36%", "motion": "stretches Ba–Te"}, {"frequency_cm-1": 134, "symmetry": "A1g", "relative_intensity": null, "raman_active": true, "kinetic_energy": "Ba 61%, Te 39%", "motion": "stretches Ba–Te"}, {"frequency_cm-1": 140, "symmetry": "Eu (⊥ c)", "relative_intensity": 100, "raman_active": false, "kinetic_energy": "Ca 81%, Te 18%", "motion": "stretches Ca–Te"}, {"frequency_cm-1": 189, "symmetry": "A2u (∥ c)", "relative_intensity": 14, "raman_active": false, "kinetic_energy": "Ca 85%", "motion": "stretches Ca–Te"}]}, "ground_state": {"method": "r²SCAN+rVV10", "program": "dft", "energy_above_hull_meV_per_atom": 24, "magnetic_order": "none"}, "notes_on_the_results": {"notes": ["The Born charges, as means over directions and each element's atoms, are 2.55 for Ba, 2.36 for Ca and −2.49 for Te."]}, "run_times": {"this_property": ["r²SCAN+rVV10 finite-difference Γ-point phonons with their ground state (6 atoms, 72 k-points): 22 s on 16 vCPUs (AMD EPYC).", "r²SCAN DFPT permittivity and Born charges with their ground state (6 atoms, 72 k-points, further k-points of its own for the field's response): 33 s on 4 vCPUs (Intel Xeon).", "Together these used 8.1 vCPU-minutes."]}}